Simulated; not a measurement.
{"formula": "LuPt2Si2", "space_group": "P4/nmm", "property": "electron–phonon coupling and superconductivity", "method": {"name": "An attempt at harmonic phonons and their coupling to the electrons by linear response in r²SCAN, without spin–orbit coupling, and then at the isotropic Eliashberg equations, with an assumed μ* of 0.13, the conventional value (arXiv:cond-mat/9604124), which we take at the phonons' root mean square energy", "program": "dft", "known_error": "In our tests, several metals that have been made had an imaginary phonon in PBEsol, and of the 48 that didn't, three had one in r²SCAN."}, "notes": ["The DFT code relaxed the crystal again in r²SCAN, where its volume is the same. Linear response gave its harmonic phonons and their coupling to the electrons, on a mesh that stands for a supercell 12 Å wide. The electrons' smearing of 0.4 eV, with which the phonons were calculated, can hide a weak charge-density wave. For the sums over the Fermi surface, the phonons and their coupling were interpolated onto a much denser mesh.", "Spin–orbit coupling is left out, which may matter with Pt."], "caution": "Some of these results are doubtful; see the notes after them.", "structure": {"origin_choice": 2, "cell": {"a": 4.091, "c": 10}, "sites": [["Lu", "2c", 0.25, 0.25, 0.2489], ["Pt", "2a", 0.75, 0.25, 0], ["Pt", "2c", 0.25, 0.25, 0.6279], ["Si", "2b", 0.75, 0.25, 0.5], ["Si", "2c", 0.25, 0.25, 0.8632]], "relaxed_in": "r²SCAN", "starting_structure": "a calculated one from the Open Quantum Materials Database"}, "values": {"electron_phonon_coupling_lambda": null, "superconducting_temperature_K": null}, "ground_state": {"method": "r²SCAN", "program": "dft", "energy_above_hull_meV_per_atom": 0, "magnetic_order": "none"}, "notes_on_the_results": {"notes": ["No value is given. In r²SCAN it has an imaginary harmonic phonon, of 2.1i meV at q = (0.25, 0, 0.5) in the reciprocal axes of the cell that is given. The crystal may distort, or be held by its atoms' own motion, or the functional may be wrong. A mode this small can also come from too few k-points. In that phonon, Pt has 64% of the atoms' mean square displacement and Si 33%. That displacement is 100% in the plane of a and b. Of the mean square motion between Pt and its nearest neighbours (Si), 7% is along the bonds and the rest across them. The interpolated phonons have a larger imaginary one, of 3.1i meV, which may be a real instability or the interpolation's fault. There were 2 runs, in which the phonons' mesh, the k-points and the Fermi surface's mesh stood for supercells of the following widths. At 12, 35 and 93 Å, some phonons came out imaginary between the calculated wavevectors, and λ was 0.72. At 15, 31 and 92 Å, a calculated phonon was imaginary, at 2.1i meV. The last run that gave numbers is the one at 12, 35 and 93 Å.", "The run's numbers follow all the same. They may be far off.", "Coupling: λ = 0.72, with 0.45 states per eV per atom at r²SCAN's Fermi level. The phonons that couple have a logarithmic mean of 11.2 meV and a root mean square of 18.2 meV, so λ⟨ω²⟩ = 237 meV². That product goes inversely as the mass of the atoms that move, so it weighs light atoms most, and compares the strength of scattering only between crystals of like masses. The highest phonon is 52.0 meV.", "Phonons under 9.3 meV give half of λ. By wavevector, the 43% of the zone that couples most strongly gives half. The three lowest of the 30 branches give 31%. By the atoms that move, Lu gives 0.17, Pt gives 0.41 and Si gives 0.13.", "Transition: the isotropic Eliashberg equations give 3.3 K with an assumed repulsion of μ* = 0.13 at the phonons' root mean square energy, 4.4 K with 0.10 and 2.4 K with 0.16. McMillan's formula gives 3.7 K, and Allen and Dynes's 3.8 K.", "The anisotropic equations, which let the gap vary over the Fermi surface as it can in a clean crystal, and follow the density of states away from the Fermi level, give 3.6 K. At a quarter of that temperature, the middle 90% of the states at the Fermi level have gaps of 0.38 to 0.72 meV, a spread of 65% of their mean.", "The coupling makes the electrons 1 + λ = 1.72 times as heavy, and with that their heat capacity over the temperature is γ = 9.02 mJ/(mol K²) per formula unit. The bands alone give a plasma energy of E = 5.1 eV and a Fermi speed of v = 0.61 × 10⁶ m/s, in the mean over directions. Without defects, the London penetration depth is then ħc√(1 + λ)/E = 51 nm. Mitrović's fit gives a superconducting gap of Δ = 0.509 meV for the isotropic transition, and so a coherence length of ħv/(πΔ(1 + λ)) = 147 nm.", "With an eighth of the points on the mesh for the Fermi surface, λ comes out within 1%, and the transition within 0.1 K. The full mesh's density of states is within 3% of the converged one. These numbers are from the run at 12, 35 and 93 Å. At q = (0, 0, 0.5), q = (0.5, 0, 0.5) and q = (0.5, 0.5, 0.5) in the reciprocal axes of the cell that is given, where a distortion would double the primitive cell, the phonons are merely interpolated, so an instability there could be missed. The usual correction of the interpolated phonons, from a finer mesh of k-points, couldn't be had, so they are interpolated plainly, which can put λ a fifth or more off."]}, "run_times": {"this_property": ["r²SCAN single point, 2 runs (10 atoms): 10 s (64 k-points) and 25 s (576 k-points) on 4 vCPUs (Intel Xeon).", "r²SCAN relaxation (10 atoms, 256 k-points, 2 steps): 4 s on 16 vCPUs (AMD EPYC).", "r²SCAN DFPT electron–phonon coupling with its ground state, Boltzmann resistivity and Eliashberg equations (10 atoms, 216 k-points, 8-point q-mesh, 4,096-point fine k- and q-mesh): 23 min on 60 vCPUs (Intel Xeon).", "r²SCAN DFPT electron–phonon coupling with its ground state, Boltzmann resistivity and Eliashberg equations, completed despite an imaginary phonon (10 atoms, 128 k-points, 16-point q-mesh, 3,456-point fine k- and q-mesh): 31 min on 60 vCPUs (Intel Xeon).", "Together these used 54 vCPU-hours."]}}